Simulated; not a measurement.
{"formula": "Hf4TaIn3", "space_group": "I4/mmm", "property": "relaxed structure and formation energy", "method": {"name": "r²SCAN", "program": "dft", "known_error": "On alloys and other crystals with few anions or none in our tests, it missed measured formation enthalpies by 0.05 eV per atom and volumes by 1.5% on average. Its competing phases and elements may have used any of our builds. Put on one zero, their energies agreed within 0.13 meV per atom in nine of ten, but about one magnetic run in fifty ended in another state."}, "notes": ["A learned potential took the relaxation's first steps, and DFT finished it. No distortion of lower symmetry was looked for, except any that an order of spins or orbitals brings, so the crystal may be unstable against one.", "The values with spin–orbit coupling rest on a further run, with no atom moved. All the others leave it out.", "The hull is built from a list of measured and predicted phases of these elements, in the same method. Most of those were relaxed by a learned potential and then loosely by DFT, which in a few left the potential's cell as it was.", "In our tests the cohesive energies of 22 transition metals missed by 0.4 eV per atom on average, and a compound carries its elements' errors in proportion.", "The states at the Fermi level are averaged over about 0.1 eV.", "A label such as In1 counts that element's sites, in the structure's order.", "The formation energy is relative to hcp Hf, bcc Ta and tetragonal In.", "Our list of phases has no other structure of this formula, so none was compared."], "values": {"formation_energy_eV_per_atom": -0.185, "energy_above_hull_meV_per_atom": 28, "cohesive_energy_eV_per_atom": 5.26, "band_gap_eV": 0.0, "states_at_fermi_level_per_eV_per_atom": 0.87, "unenhanced_sommerfeld_coefficient_mJ_per_K2_per_mol_of_atoms": 2.05, "density_g_per_cm3": 12.25, "volume_Å3_per_atom": 21.0, "magnetic_order": "none", "formation_energy_with_spin_orbit_eV_per_atom": -0.187, "band_gap_with_spin_orbit_eV": 0.0, "states_at_fermi_level_with_spin_orbit_per_eV_per_atom": 0.86, "dimensions_of_bonding": 3, "is_polar": false, "nearest_neighbours_Å": {"Hf–In": 3.05, "Hf–Ta": 3.05, "In–In": 3.08}, "neighbours": {"Hf": "2 Ta at 3.05 Å, 6 In (2 at 3.05 and 4 at 3.16 Å) and 4 Hf at 3.08 Å [cuboctahedron]", "Ta": "8 Hf at 3.05 Å and 4 In at 3.08 Å [cuboctahedron]", "In1": "8 Hf at 3.05 Å and 4 Ta at 3.08 Å [cuboctahedron]", "In2": "4 In at 3.08 Å and 8 Hf at 3.16 Å [cuboctahedron]"}, "lowest_mixture_of_other_formulas": [{"formula": "Hf5In3", "space_group": "P4/mmm", "share_of_atoms": 0.5, "formation_energy_eV_per_atom": -0.231, "structure_is_from": "Alexandria"}, {"formula": "HfIn", "space_group": "P4/mmm", "share_of_atoms": 0.375, "formation_energy_eV_per_atom": -0.257, "structure_is_by_analogy": true}, {"formula": "Ta", "space_group": "P-42_1m", "share_of_atoms": 0.125, "formation_energy_eV_per_atom": -0.01, "lies_below_the_elements_reference": true, "structure_is_from": "the Materials Project"}], "energy_above_that_mixture_meV_per_atom": 28}, "structure": {"cell": {"a": 4.36, "c": 17.679}, "sites": [["Hf", "8g", 0, 0.5, 0.1203], ["Ta", "2a", 0, 0, 0], ["In", "2b", 0, 0, 0.5], ["In", "4e", 0, 0, 0.25]], "relaxed_in": "r²SCAN", "before_relaxation": {"source": "a calculated one from the Alexandria database", "space_group": "I4/mmm", "cell": {"a": 4.379, "c": 17.756}, "sites": [["Hf", "8g", 0, 0.5, 0.1197], ["Ta", "2a", 0, 0, 0], ["In", "2b", 0, 0, 0.5], ["In", "4e", 0, 0, 0.2502]]}}, "notes_on_the_results": {"notes": ["No lower state came from starting with parallel spins."]}, "run_times": {"relaxation_and_ground_state": ["The learned potential PET-MAD, first guess at the structure, which DFT may not use (8 atoms): 10 s on 4 vCPUs (AMD EPYC).", "r²SCAN single point, 5 runs (8 atoms): from 13 s (64 k-points, spin-polarised) to 30 s (243 k-points, spin-polarised, light settings) on 4 vCPUs (Intel Xeon), summing to 1.9 min.", "r²SCAN relaxation (8 atoms, 243 k-points, 4 steps): 14 s on 4 vCPUs (Intel Xeon).", "r²SCAN relaxation (8 atoms, 512 k-points, 4 steps): 11 s on 16 vCPUs (AMD EPYC).", "r²SCAN single point with band energies (8 atoms, 243 k-points, bands at 157 k-points): 7 s on 16 vCPUs (AMD EPYC).", "r²SCAN single point with density of states (8 atoms, 147 k-points, 1,176-point k-mesh for the density of states): 17 s on 4 vCPUs (Intel Xeon).", "r²SCAN+SOC single point with density of states (8 atoms, 147 k-points, 1,176-point k-mesh for the density of states): 17 s on 16 vCPUs (AMD EPYC).", "Together these used 20 vCPU-minutes."]}}